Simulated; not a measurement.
{"formula": "V3Zn3Al", "space_group": "P6_3/m", "property": "relaxed structure and formation energy", "method": {"name": "r²SCAN", "program": "dft", "known_error": "On magnetic metals in our tests, it missed measured formation enthalpies by 0.08 eV per atom and volumes by 2% on average. Its competing phases and elements may have used any of our builds. Put on one zero, their energies agreed within 0.13 meV per atom in nine of ten, but about one magnetic run in fifty ended in another state."}, "notes": ["A learned potential took the relaxation's first steps, and DFT finished it. No distortion of lower symmetry was looked for, except any that an order of spins or orbitals brings, so the crystal may be unstable against one.", "In our tests the cohesive energies of 22 transition metals missed by 0.4 eV per atom on average, and a compound carries its elements' errors in proportion.", "The states at the Fermi level are averaged over about 0.1 eV.", "The formation energy is relative to bcc V, hcp Zn and fcc Al.", "Our list of phases has no other structure of this formula, so none was compared.", "r²SCAN can give a metal moments that are too large, or that the real one lacks, and can choose the wrong order.", "r²SCAN's large moments on V made several metals' volumes over 5% too large in our tests."], "caution": "Some of these results are doubtful; see the notes after them.", "structure": {"cell": {"a": 7.208, "c": 4.372}, "sites": [["V", "6h", 0.4735, 0.0996, 0.25], ["Zn", "6h", 0.047, 0.8096, 0.25], ["Al", "2c", "1/3", "2/3", 0.25]], "relaxed_in": "r²SCAN", "before_relaxation": {"source": "a calculated one from the Alexandria database", "space_group": "P6_3/m", "cell": {"a": 7.173, "c": 4.416}, "sites": [["V", "6h", 0.4808, 0.1039, 0.25], ["Zn", "6h", 0.0486, 0.809, 0.25], ["Al", "2c", "1/3", "2/3", 0.25]]}}, "values": {"formation_energy_eV_per_atom": -0.113, "energy_above_hull_meV_per_atom": 83, "cohesive_energy_eV_per_atom": 3.26, "band_gap_eV": 0.0, "states_at_fermi_level_per_eV_per_atom": 0.59, "unenhanced_sommerfeld_coefficient_mJ_per_K2_per_mol_of_atoms": 1.39, "density_g_per_cm3": 6.35, "volume_Å3_per_atom": 14.05, "magnetic_order": "antiferromagnetic", "kind_of_order_is_decided_in_this_method": true, "net_moment_μB_per_formula_unit": 0.0, "dimensions_of_bonding": 3, "is_polar": false, "nearest_neighbours_Å": {"V–Al": 2.68, "V–Zn": 2.68}, "neighbours": {"V": "5 Zn (3 at 2.68, 1 at 2.72 and 1 at 2.77 Å), 3 Al (2 at 2.68 and 1 at 2.76 Å) and 4 V (2 at 2.70 and 2 at 2.74 Å) [anticuboctahedron]", "Zn": "5 V (3 at 2.68, 1 at 2.72 and 1 at 2.77 Å), 6 Zn (4 at 2.69 and 2 at 2.72 Å) and 1 Al at 2.73 Å [anticuboctahedron]", "Al": "9 V (6 at 2.68 and 3 at 2.76 Å) and 3 Zn at 2.73 Å [anticuboctahedron]"}, "lowest_mixture_of_other_formulas": [{"formula": "V2Zn3", "space_group": "I4/mmm", "share_of_atoms": 0.714, "formation_energy_eV_per_atom": -0.134, "structure_is_from": "Alexandria"}, {"formula": "VAl", "space_group": "P2_1/m", "share_of_atoms": 0.286, "formation_energy_eV_per_atom": -0.351, "structure_is_from": "OQMD"}], "energy_above_that_mixture_meV_per_atom": 83}, "notes_on_the_results": {"notes": ["The hull is built from a list of measured and predicted phases of these elements, in the same method. Most of those were relaxed by a learned potential and then loosely by DFT, which in a few left the potential's cell as it was. Where a further search of such a phase's structure and magnetic order ended lower and lowers the hull, that result counts.", "In its magnetic order, a distortion strains the crystal by up to 1.0% and shifts atoms by up to 0.09 Å, which is averaged out in the structure that is given."]}, "run_times": {"relaxation_and_ground_state": ["The learned potential PET-OMat, first guess at the structure, which DFT may not use (14 atoms): 7 s on 4 vCPUs (Intel Xeon).", "r²SCAN single point, 3 runs (14 atoms): from 14 s (80 k-points, spin-polarised) to 43 s (96 k-points, spin-polarised) on 4 vCPUs, summing to 72 s.", "r²SCAN single point, 18 runs (spin-polarised): from 8 s (14 atoms, 324 k-points, light settings) to 75 s (28 atoms, 264 k-points) on 16 vCPUs (AMD EPYC), summing to 9.2 min.", "r²SCAN relaxation, 6 runs (spin-polarised): from 16 s (14 atoms, 243 k-points, 6 steps) to 91 s (28 atoms, 135 k-points, 6 steps) on 16 vCPUs (AMD EPYC), summing to 5.9 min.", "r²SCAN single point, 2 runs (14 atoms, 324 k-points, spin-polarised, light settings): 78 s to 2.3 min each on 16 vCPUs (AMD EPYC).", "r²SCAN single point with band energies (14 atoms, 528 k-points, bands at 324 k-points, spin-polarised): 1.9 min on 16 vCPUs (AMD EPYC).", "Together these used 5.6 vCPU-hours."]}}